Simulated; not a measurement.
{"formula": "BaCuBiSb", "space_group": "P4/nmm", "property": "relaxed structure and formation energy", "method": {"name": "r²SCAN+rVV10", "program": "our DFT code"}, "notes": ["A learned potential took the relaxation's first steps, and DFT finished it. No distortion of lower symmetry was looked for, except any that an order of spins or orbitals brings, so the crystal may be unstable against one.", "The values with spin–orbit coupling rest on a further run, with no atom moved. All the others leave it out. In our tests on six compounds, our DFT code and VASP differed by 0.01 eV per atom on average in the coupling's effect on the formation energy.", "The hull is built from a list of measured and predicted phases of these elements, in the same method. Most of those were relaxed by a learned potential and then loosely by DFT, which in a few left the potential's cell as it was.", "In our tests the cohesive energies of 22 transition metals missed by 0.4 eV per atom on average, and a compound carries its elements' errors in proportion.", "Without spin–orbit coupling, which lowers free atoms of Tl, Pb, Bi and Po, the cohesive energy is too high.", "The states at the Fermi level are averaged over about 0.1 eV.", "The formation energy is relative to bcc Ba, fcc Cu, rhombohedral Bi and rhombohedral Sb.", "Our list of phases has no other structure of this formula, so none was compared."], "values": {"formation_energy_eV_per_atom": -0.615, "energy_above_hull_meV_per_atom": 39, "cohesive_energy_eV_per_atom": 3.54, "band_gap_eV": 0.0, "states_at_fermi_level_per_eV_per_atom": 0.5, "unenhanced_sommerfeld_coefficient_mJ_per_K2_per_mol_of_atoms": 1.17, "density_g_per_cm3": 7.47, "volume_Å3_per_atom": 29.55, "magnetic_order": "none", "formation_energy_with_spin_orbit_eV_per_atom": -0.631, "band_gap_with_spin_orbit_eV": 0.0, "states_at_fermi_level_with_spin_orbit_per_eV_per_atom": 0.5, "dimensions_of_bonding": 3, "is_polar": false, "nearest_neighbours_Å": {"Cu–Sb": 2.63, "Bi–Bi": 3.22, "Ba–Sb": 3.51}, "neighbours": {"Ba": "4 Sb at 3.51 Å, 4 Cu at 3.55 Å and 4 Bi at 3.75 Å [1 more Sb at 4.03 Å]", "Cu": "4 Sb at 2.63 Å, 4 Cu at 3.22 Å and 4 Ba at 3.55 Å", "Bi": "4 Bi at 3.22 Å and 4 Ba at 3.75 Å", "Sb": "4 Cu at 2.63 Å and 4 Ba at 3.51 Å [1 more Ba at 4.03 Å]"}, "lowest_mixture_of_other_formulas": [{"formula": "BaCu2Sb2", "space_group": "P4/nmm", "share_of_atoms": 0.625, "formation_energy_eV_per_atom": -0.557, "structure_is_from": "the Materials Project"}, {"formula": "BaBi2", "space_group": "P2_1/m", "share_of_atoms": 0.375, "formation_energy_eV_per_atom": -0.817, "structure_is_by_analogy": true}], "energy_above_that_mixture_meV_per_atom": 39}, "structure": {"origin_choice": 2, "cell": {"a": 4.555, "c": 11.393}, "sites": [["Ba", "2c", 0.25, 0.25, 0.2387], ["Cu", "2a", 0.75, 0.25, 0], ["Bi", "2b", 0.75, 0.25, 0.5], ["Sb", "2c", 0.25, 0.25, 0.8847]], "relaxed_in": "r²SCAN+rVV10", "before_relaxation": {"source": "a calculated one from the Alexandria database", "space_group": "P4/nmm", "origin_choice": 2, "cell": {"a": 4.604, "c": 11.57}, "sites": [["Ba", "2c", 0.25, 0.25, 0.2363], ["Cu", "2a", 0.75, 0.25, 0], ["Bi", "2b", 0.75, 0.25, 0.5], ["Sb", "2c", 0.25, 0.25, 0.8841]]}}, "notes_on_the_results": {"notes": ["No lower state came from starting with parallel or opposed spins."], "on_the_method": {"known_error": "On compounds with a large volume per atom in our tests, it missed measured formation enthalpies by 0.06 eV per atom and volumes by 1.7% on average. Its competing phases and elements may have used any of our builds. Put on one zero, their energies agreed within 0.13 meV per atom in nine of ten, but about one magnetic run in fifty ended in another state."}}, "run_times": {"relaxation_and_ground_state": ["The learned potential PET-MAD, first guess at the structure, which DFT may not use (8 atoms): 16 s on 4 vCPUs (AMD EPYC).", "Our DFT code, r²SCAN+rVV10 single point, 6 runs (8 atoms): from 9 s (36 k-points, spin-polarised) to 22 s (128 k-points, spin-polarised, light settings) on 4 vCPUs (AMD EPYC), summing to 86 s.", "Our DFT code, r²SCAN+rVV10 single point, 3 runs (16 atoms, 64 k-points, spin-polarised, light settings): 11 to 16 s each on 16 vCPUs (AMD EPYC), summing to 40 s.", "Our DFT code, r²SCAN+rVV10 relaxation (8 atoms, 192 k-points, 5 steps): 10 s on 16 vCPUs (AMD EPYC).", "Our DFT code, r²SCAN+rVV10 single point with band energies (8 atoms, 196 k-points, bands at 93 k-points): 10 s on 16 vCPUs (AMD EPYC).", "Our DFT code, r²SCAN+rVV10 single point with density of states (8 atoms, 147 k-points, 1,176-point k-mesh for the density of states): 10 s on 16 vCPUs (AMD EPYC).", "Our DFT code, r²SCAN+rVV10+SOC single point with density of states (8 atoms, 147 k-points, 1,176-point k-mesh for the density of states): 31 s on 16 vCPUs (AMD EPYC).", "Together these used 34 vCPU-minutes."]}}